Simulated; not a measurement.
{"material": "amorphous SiO₂/largely crystalline HfO₂ with an oxide layer of 50% Be and 50% Tm", "family": "dipole layers between amorphous silica and largely crystalline hafnia", "design": {"dopant": "Be", "codopant": "Tm", "share": 50}, "added_cations_1e14_per_cm2": {"Be": 3.63, "Tm": 3.63}, "method": "Learned potentials made this structure. NEP89 quenched the two films, and PET-MAD relaxed them, and then, with every mass set to 25 u, melted the middle of the stack at 5000 K, held it at 3200 K for 4.5 ps, cooled it to 1400 K in 9 ps and then to 100 K, and relaxed it. r²SCAN in our DFT code at 500 eV (PAW, Γ point, dipole correction) then relaxed it for up to 12 steps, towards 0.12 eV/Å. Atoms tagged 0 stayed where the potentials put them, and those tagged 2 moved as one body. The undoped stacks' and crystalline oxides' values were calculated beforehand in our DFT code, with the same PAW files. A threshold shift is the vacuum step of a blank, which is the same stack with a layer of HfO₂, less this stack's. The learned potential is poor for open 4f shells, so it melted Lu in place of Tm, and only the DFT relaxation tells the two apart. There Tm is trivalent, with its 4f electrons held in the core, so their levels are left out of the gap.", "check_against_measurements": "This method missed its check: for six elements, differences between mean shifts were 0.32 V off, where 0.25 was allowed and predicting no change gives 0.44. That supports a large change's direction, and not its size. The other quantities are unchecked. No measured shift was compared for Be. No measured shift was compared for Tm.", "limits": "There is no silicon channel, gate metal or fixed charge, and the layer was put at the interface by hand. The potentials have no explicit long-range electrostatics. PET-MAD's energies favour large dipoles more than r²SCAN's do, so it probably exaggerates differences between layers. The slab's free faces can set its gap. The melt's height is fixed by an assumed volume for each oxide, which the added thickness mostly repeats.", "note": "This is one small glass. Its step scatters from glass to glass by 0.6 to 1.2 V, depending on the layer, so only the mean of many is a prediction. A state's shares are as our DFT code divides it among the atoms, and another division would give other shares.", "caution": "Some of these results are doubtful; see the notes after them.", "zero_of_the_shifts": "The blank only adds HfO₂ to HfO₂, which should shift nothing, yet its vacuum step lies 0.26 ± 0.05 V from that of the stack with no layer, for an unknown cause. So the zero of these shifts is unsure by about that much, and those from the blank were mostly more negative than the measured ones. This layer's mean shift is negative from the blank and positive from the stack with no layer, so the calculation doesn't show which way it moves a threshold.", "threshold_shift_of_all_cells_V": {"mean": -0.06, "standard_error": 0.083, "cells": 127, "mean_from_the_stack_with_no_layer": 0.203}, "r2SCAN": {"vacuum_step_hafnia_less_silica_eV": -1.655, "slab_gap_eV": 4.398, "highest_filled_state_shares": {"O": 0.95, "Si": 0.02, "Hf": 0.01, "Tm": 0.01, "Be": 0.0}, "lowest_empty_state_shares": {"O": 0.4, "Si": 0.0, "Hf": 0.6, "Tm": 0.0, "Be": 0.0}, "threshold_shift_V": 0.289, "largest_force_left_eV_per_angstrom": 0.063, "dopants": {"Be": {"effective_coordination_number": 2.93, "oxygen_bond_angstrom": 1.539, "share_of_its_oxygens_on_Si": 0.64, "share_of_its_oxygens_on_Hf": 0.36}, "Tm": {"effective_coordination_number": 5.65, "oxygen_bond_angstrom": 2.23, "share_of_its_oxygens_on_Si": 0.52, "share_of_its_oxygens_on_Hf": 0.57}}, "Si_O_Si_bridges": 40, "oxygens_on_one_Si": 16, "O_O_bonds": 0}, "structure_from_the_learned_potentials": {"cell_angstrom": [10.5, 10.5, 28.0], "elements": "O O O O O Si Si O Si Si Si Si O O O O O O Si O O O Si O Si Si O Si Si O O O O O O Si O O O O Si O O O O Si Si Si O O O Si Si Si O O O O O O O Si O O O Si O O Si Si O O Hf O O O Hf Hf O O O O Hf O O Hf O O Hf O Hf O O O Hf O O O O O Hf Hf O O O O O O O Hf O O O O O O O Hf Hf Hf Hf O O O O O Hf O O Hf Hf O O Hf Hf O O Hf Hf O Hf Hf O O O O Tm Be Be O O Tm O O O Be O O Tm Be O Tm", "tags": "000111011101001011000011101100111010001100010100101011000010011110001111122112112121112111222211122221122222211211121122211122222212112112111221111111111111111111", "positions_angstrom": [[0.65, 7.372, 8.482], [7.923, 1.244, 8.71], [8.606, 9.774, 5.697], [10.251, 6.44, 13.693], [2.878, 10.254, 11.019], [7.042, 5.648, 9.625], [7.054, 9.508, 6.14], [6.509, 8.872, 11.495], [8.179, 2.772, 9.084], [6.337, 10.121, 12.462], [3.577, 5.791, 7.072], [8.78, 1.103, 15.539], [9.646, 9.429, 8.005], [1.666, 3.479, 5.145], [8.947, 8.032, 10.142], [0.365, 2.667, 7.243], [9.352, 4.216, 12.441], [4.723, 10.409, 12.919], [6.63, 6.561, 6.875], [2.725, 1.775, 6.767], [2.504, 6.864, 6.473], [7.392, 6.573, 8.32], [1.953, 3.211, 10.998], [1.32, 1.722, 11.006], [0.113, 3.388, 16.188], [6.426, 0.661, 8.448], [5.581, 0.819, 9.833], [9.676, 4.176, 10.857], [10.016, 9.482, 6.437], [9.395, 3.806, 5.372], [0.806, 4.359, 10.758], [8.547, 5.048, 10.015], [4.974, 2.619, 11.926], [0.58, 0.2, 6.254], [6.982, 1.002, 11.955], [1.262, 1.297, 7.256], [8.175, 3.65, 7.686], [7.003, 2.709, 5.446], [6.938, 3.036, 10.159], [3.751, 5.668, 11.063], [0.353, 3.848, 6.097], [1.536, 0.612, 8.685], [5.041, 6.431, 7.164], [5.526, 4.949, 9.334], [3.737, 4.37, 6.326], [3.22, 9.723, 12.52], [5.783, 1.675, 5.755], [3.136, 2.977, 5.761], [9.494, 2.788, 10.018], [4.432, 2.27, 5.028], [2.672, 3.547, 12.472], [7.929, 3.869, 6.099], [3.896, 4.856, 9.67], [1.535, 0.267, 10.256], [6.676, 9.743, 7.713], [6.801, 7.912, 5.97], [5.627, 1.62, 7.39], [6.175, 0.134, 5.314], [6.777, 6.612, 10.878], [0.434, 5.36, 6.713], [0.163, 8.031, 6.02], [10.179, 8.527, 9.26], [0.515, 9.506, 10.304], [10.19, 1.992, 15.432], [8.59, 6.548, 17.331], [0.928, 6.899, 6.926], [2.892, 5.455, 8.504], [7.207, 5.324, 5.988], [6.05, 1.939, 10.976], [9.497, 5.041, 13.864], [3.176, 3.394, 9.92], [3.431, 8.157, 12.566], [0.868, 10.119, 15.162], [1.624, 0.115, 20.959], [10.369, 8.22, 22.969], [5.196, 6.792, 17.394], [7.036, 7.984, 17.758], [3.372, 1.532, 21.442], [0.643, 8.257, 15.787], [0.011, 4.012, 19.265], [6.873, 0.162, 22.914], [3.612, 4.053, 18.388], [10.37, 6.78, 21.445], [9.382, 10.252, 14.934], [5.348, 4.37, 16.334], [8.854, 5.046, 18.849], [5.12, 7.895, 21.155], [6.326, 9.092, 16.218], [1.719, 0.189, 18.731], [8.363, 1.185, 17.094], [5.121, 9.368, 22.544], [8.632, 5.366, 20.959], [3.371, 0.162, 22.915], [8.618, 7.892, 21.157], [3.593, 3.196, 16.397], [3.311, 1.319, 19.325], [6.88, 9.789, 13.933], [6.867, 8.221, 22.972], [5.12, 2.646, 21.152], [6.872, 5.411, 22.914], [5.121, 4.118, 22.542], [1.71, 4.863, 18.84], [10.401, 0.936, 19.22], [10.374, 5.411, 22.919], [3.371, 5.413, 22.917], [3.372, 8.222, 22.97], [8.632, 0.115, 20.959], [1.623, 5.365, 20.96], [10.373, 0.16, 22.917], [10.323, 7.655, 17.62], [3.29, 7.464, 15.714], [8.621, 2.644, 21.157], [3.323, 6.475, 19.273], [8.935, 9.052, 17.924], [1.4, 6.199, 17.297], [1.62, 7.893, 21.158], [6.841, 6.627, 19.355], [3.137, 7.754, 17.716], [3.369, 6.783, 21.444], [6.868, 6.782, 21.445], [1.621, 9.368, 22.544], [6.66, 9.541, 18.9], [6.003, 7.252, 14.275], [9.341, 3.898, 17.051], [5.126, 0.119, 20.959], [10.373, 2.971, 22.966], [8.621, 9.366, 22.544], [6.869, 2.972, 22.968], [1.624, 2.643, 21.155], [1.623, 4.117, 22.544], [8.449, 0.292, 18.857], [3.373, 2.971, 22.969], [4.962, 1.531, 17.017], [5.312, 5.234, 18.767], [6.87, 1.534, 21.443], [10.297, 6.583, 19.338], [0.254, 4.4, 14.9], [8.624, 4.117, 22.544], [5.131, 0.482, 18.78], [6.859, 1.486, 19.363], [4.704, 6.062, 15.316], [10.372, 1.53, 21.442], [5.122, 5.368, 20.958], [7.006, 4.21, 18.406], [1.681, 0.418, 16.736], [1.402, 8.711, 18.446], [1.454, 6.338, 15.0], [7.606, 7.97, 10.78], [6.546, 8.567, 14.798], [4.1, 2.276, 14.573], [8.123, 4.832, 14.666], [5.567, 0.713, 15.121], [4.361, 5.452, 13.435], [7.425, 1.822, 14.942], [2.13, 10.22, 13.636], [3.962, 2.687, 13.064], [3.87, 9.484, 18.233], [1.506, 3.307, 17.027], [5.159, 7.053, 12.237], [3.492, 4.883, 12.357], [3.003, 4.845, 15.475], [7.366, 3.656, 16.2]]}, "structure_after_r2SCAN": {"cell_angstrom": [10.5, 10.5, 28.0], "elements": "O O O O O Si Si O Si Si Si Si O O O O O O Si O O O Si O Si Si O Si Si O O O O O O Si O O O O Si O O O O Si Si Si O O O Si Si Si O O O O O O O Si O O O Si O O Si Si O O Hf O O O Hf Hf O O O O Hf O O Hf O O Hf O Hf O O O Hf O O O O O Hf Hf O O O O O O O Hf O O O O O O O Hf Hf Hf Hf O O O O O Hf O O Hf Hf O O Hf Hf O O Hf Hf O Hf Hf O O O O Tm Be Be O O Tm O O O Be O O Tm Be O Tm", "tags": "000111011101001011000011101100111010001100010100101011000010011110001111122112112121112111222211122221122222211211121122211122222212112112111221111111111111111111", "positions_angstrom": [[0.65, 7.372, 8.482], [7.923, 1.244, 8.71], [8.606, 9.774, 5.697], [10.161, 6.473, 13.788], [2.934, 10.188, 10.934], [7.07, 5.605, 9.602], [7.054, 9.508, 6.14], [6.519, 8.843, 11.359], [8.193, 2.773, 9.087], [6.4, 10.083, 12.344], [3.577, 5.791, 7.072], [8.858, 1.075, 15.397], [9.646, 9.429, 8.005], [1.666, 3.479, 5.145], [8.982, 8.004, 10.139], [0.365, 2.667, 7.243], [9.344, 4.269, 12.433], [4.791, 10.349, 12.825], [6.63, 6.561, 6.875], [2.725, 1.775, 6.767], [2.504, 6.864, 6.473], [7.392, 6.573, 8.32], [1.993, 3.184, 11.007], [1.381, 1.684, 11.031], [0.198, 3.366, 16.098], [6.426, 0.661, 8.448], [5.568, 0.819, 9.82], [9.692, 4.154, 10.86], [10.016, 9.482, 6.437], [9.395, 3.806, 5.372], [0.827, 4.313, 10.781], [8.584, 5.0, 9.958], [4.998, 2.572, 11.926], [0.58, 0.2, 6.254], [7.039, 0.976, 11.869], [1.262, 1.297, 7.256], [8.175, 3.65, 7.686], [7.003, 2.709, 5.446], [6.94, 3.042, 10.15], [3.782, 5.641, 11.051], [0.353, 3.848, 6.097], [1.536, 0.612, 8.685], [5.041, 6.431, 7.164], [5.538, 4.933, 9.301], [3.737, 4.37, 6.326], [3.279, 9.684, 12.442], [5.783, 1.675, 5.755], [3.136, 2.977, 5.761], [9.499, 2.75, 10.045], [4.432, 2.27, 5.028], [2.735, 3.524, 12.469], [7.929, 3.869, 6.099], [3.912, 4.843, 9.649], [1.568, 0.243, 10.245], [6.676, 9.743, 7.713], [6.801, 7.912, 5.97], [5.627, 1.62, 7.39], [6.175, 0.134, 5.314], [6.846, 6.542, 10.881], [0.434, 5.36, 6.713], [0.163, 8.031, 6.02], [10.194, 8.528, 9.257], [0.53, 9.501, 10.307], [10.301, 1.945, 15.337], [8.755, 6.609, 17.222], [0.928, 6.899, 6.926], [2.892, 5.455, 8.504], [7.207, 5.324, 5.988], [6.069, 1.927, 10.952], [9.474, 5.031, 13.898], [3.198, 3.381, 9.91], [3.428, 8.11, 12.559], [0.968, 10.216, 15.05], [1.784, 0.184, 20.821], [10.528, 8.289, 22.831], [5.349, 6.845, 17.252], [7.194, 8.03, 17.632], [3.531, 1.6, 21.305], [0.851, 8.348, 15.679], [0.144, 4.073, 19.166], [7.032, 0.23, 22.776], [3.693, 4.121, 18.32], [10.529, 6.849, 21.308], [9.462, 10.203, 14.863], [5.442, 4.39, 16.364], [8.994, 5.101, 18.717], [5.28, 7.963, 21.018], [6.442, 9.135, 16.096], [1.882, 0.237, 18.599], [8.426, 1.257, 16.956], [5.28, 9.436, 22.406], [8.791, 5.435, 20.822], [3.53, 0.231, 22.778], [8.777, 7.961, 21.02], [3.68, 3.209, 16.336], [3.481, 1.364, 19.182], [6.983, 9.75, 13.793], [7.026, 8.289, 22.834], [5.28, 2.715, 21.014], [7.032, 5.48, 22.777], [5.28, 4.186, 22.405], [1.812, 4.961, 18.731], [10.559, 0.986, 19.07], [10.533, 5.48, 22.781], [3.53, 5.481, 22.779], [3.531, 8.291, 22.832], [8.791, 0.183, 20.822], [1.783, 5.433, 20.822], [10.532, 0.229, 22.779], [10.487, 7.722, 17.479], [3.444, 7.435, 15.564], [8.781, 2.712, 21.019], [3.48, 6.573, 19.13], [9.094, 9.119, 17.786], [1.528, 6.251, 17.132], [1.78, 7.962, 21.021], [6.979, 6.695, 19.217], [3.288, 7.813, 17.544], [3.529, 6.851, 21.307], [7.028, 6.85, 21.308], [1.781, 9.436, 22.407], [6.828, 9.583, 18.782], [6.09, 7.262, 14.177], [9.435, 3.859, 16.983], [5.285, 0.188, 20.821], [10.532, 3.039, 22.829], [8.781, 9.435, 22.407], [7.029, 3.04, 22.83], [1.783, 2.712, 21.018], [1.783, 4.185, 22.406], [8.612, 0.342, 18.725], [3.533, 3.04, 22.831], [5.224, 1.621, 16.914], [5.427, 5.286, 18.622], [7.03, 1.602, 21.306], [10.499, 6.626, 19.197], [0.315, 4.382, 14.817], [8.784, 4.185, 22.406], [5.299, 0.519, 18.651], [7.024, 1.534, 19.233], [4.853, 6.021, 15.221], [10.532, 1.599, 21.305], [5.282, 5.436, 20.82], [7.14, 4.251, 18.379], [1.852, 0.476, 16.61], [1.562, 8.77, 18.323], [1.549, 6.355, 14.866], [7.634, 7.915, 10.739], [6.661, 8.56, 14.688], [4.142, 2.221, 14.552], [8.136, 4.702, 14.721], [5.654, 0.643, 15.019], [4.628, 5.311, 13.346], [7.507, 1.755, 14.782], [2.214, 10.277, 13.527], [3.988, 2.63, 13.064], [4.041, 9.55, 18.019], [1.605, 3.315, 16.911], [5.2, 7.036, 12.174], [3.678, 4.777, 12.318], [3.127, 4.835, 15.353], [7.402, 3.454, 16.272]]}, "notes_on_the_results": {"known_limit": "Where our DFT code holds a lanthanide's 4f shell in the core, it uses pslibrary's PAW files with an added f projector. That projector was set by agreement with VASP, so a repeat in VASP isn't wholly independent. "}, "run_times": ["melt and quench of 2 cells with the learned potential PET-MAD, 64 runs (162 atoms): 2,083 to 5,245 s each on 4 vCPUs (AMD EPYC, Intel Xeon).", "r²SCAN relaxation in our DFT code, 128 runs (162 atoms): 116 to 1,040 s each on 16 vCPUs (AMD EPYC, Intel Xeon).", "HSE06 single point in our DFT code, 4 runs (162 atoms): 441 to 1,067 s each on 16 vCPUs (AMD EPYC, Intel Xeon)."]}